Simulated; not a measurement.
{"material": "amorphous SiO₂/largely crystalline HfO₂ with an oxide layer of 75% Zr and 25% La", "family": "dipole layers between amorphous silica and largely crystalline hafnia", "design": {"dopant": "La", "codopant": "Zr", "share": 75}, "added_cations_1e14_per_cm2": {"La": 1.81, "Zr": 5.44}, "method": "Learned potentials made this structure. NEP89 quenched the two films, and PET-MAD relaxed them, and then, with every mass set to 25 u, melted the middle of the stack at 5000 K, held it at 3200 K for 4.5 ps, cooled it to 1400 K in 9 ps and then to 100 K, and relaxed it. r²SCAN at 500 eV (PAW, Γ point, dipole correction) then relaxed it for up to 12 steps, towards 0.12 eV/Å. Atoms tagged 0 stayed where the potentials put them, and those tagged 2 moved as one body. The undoped stacks' and crystalline oxides' values were calculated beforehand in the DFT code, with the same PAW files. A threshold shift is the vacuum step of a blank, which is the same stack with a layer of HfO₂, less this stack's.", "check_against_measurements": "This method missed its check: for six elements, differences between mean shifts were 0.32 V off, where 0.25 was allowed and predicting no change gives 0.44. That supports a large change's direction, and not its size. The other quantities are unchecked. No measured shift was compared for Zr.", "limits": "There is no silicon channel, gate metal or fixed charge, and the layer was put at the interface by hand. The potentials have no explicit long-range electrostatics. PET-MAD's energies favour large dipoles more than r²SCAN's do, so it probably exaggerates differences between layers. The slab's free faces can set its gap. The melt's height is fixed by an assumed volume for each oxide, which the added thickness mostly repeats.", "note": "This is one small glass. Its step scatters from glass to glass by 0.6 to 1.2 V, depending on the layer, so only the mean of many is a prediction. A state's shares are as the DFT code divides it among the atoms, and another division would give other shares.", "zero_of_the_shifts": "The blank only adds HfO₂ to HfO₂, which should shift nothing, yet its vacuum step lies 0.26 ± 0.05 V from that of the stack with no layer, for an unknown cause. So the zero of these shifts is unsure by about that much, and those from the blank were mostly more negative than the measured ones. This layer's mean shift is negative from the blank and positive from the stack with no layer, so the calculation doesn't show which way it moves a threshold.", "threshold_shift_of_all_cells_V": {"mean": -0.254, "standard_error": 0.067, "cells": 128, "mean_from_the_stack_with_no_layer": 0.01}, "r2SCAN": {"vacuum_step_hafnia_less_silica_eV": -1.316, "slab_gap_eV": 4.113, "highest_filled_state_shares": {"O": 0.96, "Si": 0.02, "Hf": 0.0, "Zr": 0.01, "La": 0.0}, "lowest_empty_state_shares": {"O": 0.4, "Si": 0.0, "Hf": 0.59, "Zr": 0.0, "La": 0.0}, "threshold_shift_V": -0.301, "largest_force_left_eV_per_angstrom": 0.118, "dopants": {"La": {"effective_coordination_number": 4.54, "oxygen_bond_angstrom": 2.371, "share_of_its_oxygens_on_Si": 0.45, "share_of_its_oxygens_on_Hf": 0.27}, "Zr": {"effective_coordination_number": 4.75, "oxygen_bond_angstrom": 2.053, "share_of_its_oxygens_on_Si": 0.38, "share_of_its_oxygens_on_Hf": 0.55}}, "Si_O_Si_bridges": 39, "oxygens_on_one_Si": 17, "O_O_bonds": 0}, "structure_from_the_learned_potentials": {"cell_angstrom": [10.5, 10.5, 29.0], "elements": "O O O O Si O Si O O O O O Si O O Si Si Si O Si Si O O O Si O Si O O Si O O O Si O O O O O Si Si O O Si O O O O O Si Si O O O O O O Si Si O Si O O O Si Si O O Si O O Si O O Hf Hf O O O O O O O O O Hf Hf O Hf O Hf Hf Hf Hf O O Hf O Hf O O O O O O O O Hf Hf O Hf Hf Hf O O O Hf O O O O O O Hf O Hf O O O O O O Hf Hf O O O Hf O O O O Hf Hf O O O Zr La Zr Zr Zr O O O O La O Zr O O O O O Zr O O", "tags": "10110000110111101011100100001110110111110001000101110100000011100101001011211212112221121211122221221211121222221122222121121111121221211112221211111111111111111111111", "positions_angstrom": [[3.094, 7.866, 10.275], [8.443, 6.073, 7.673], [6.01, 5.389, 12.219], [4.736, 9.575, 11.467], [9.724, 2.888, 8.154], [2.887, 0.908, 7.858], [4.263, 3.494, 6.826], [10.034, 6.24, 5.663], [0.499, 9.331, 10.036], [2.478, 1.902, 10.29], [4.219, 4.968, 6.16], [9.466, 7.343, 14.541], [3.536, 1.78, 9.097], [4.331, 5.617, 10.36], [2.356, 3.281, 15.1], [7.697, 0.242, 5.684], [3.469, 2.12, 14.892], [8.454, 5.959, 6.04], [6.6, 0.866, 11.694], [0.375, 5.001, 10.022], [4.57, 4.818, 11.753], [3.634, 6.554, 8.021], [2.22, 6.694, 5.857], [0.628, 3.963, 11.252], [1.938, 1.7, 6.772], [7.77, 4.581, 5.449], [6.352, 8.117, 5.943], [4.83, 7.526, 5.799], [9.936, 6.403, 10.055], [5.683, 0.08, 10.599], [7.309, 6.466, 10.038], [3.028, 2.708, 6.07], [8.851, 8.457, 8.776], [8.621, 6.662, 9.15], [8.655, 2.882, 6.967], [9.213, 1.894, 9.301], [3.72, 7.594, 12.934], [5.178, 6.143, 15.093], [4.394, 3.243, 11.424], [7.438, 5.628, 11.494], [7.491, 9.409, 8.327], [9.236, 10.458, 5.24], [0.541, 7.594, 7.758], [0.591, 9.782, 11.643], [6.641, 9.567, 5.211], [3.904, 3.24, 8.419], [10.012, 4.357, 8.789], [6.81, 9.777, 9.711], [6.643, 8.289, 7.526], [3.202, 6.412, 9.565], [8.88, 7.897, 13.156], [2.094, 9.419, 12.086], [7.672, 0.173, 7.318], [0.301, 0.82, 11.902], [0.144, 10.117, 7.525], [0.609, 8.67, 5.356], [5.844, 3.1, 6.655], [0.024, 8.908, 8.606], [0.727, 7.261, 6.157], [7.322, 1.73, 5.132], [0.124, 6.685, 15.453], [2.764, 5.527, 16.674], [1.82, 5.578, 9.593], [1.306, 0.767, 5.6], [0.179, 10.134, 5.895], [3.424, 8.577, 11.716], [0.671, 2.4, 7.573], [9.95, 8.828, 12.371], [3.73, 6.478, 6.424], [7.495, 7.1, 5.397], [4.873, 0.979, 9.555], [7.357, 3.101, 6.038], [10.322, 3.953, 18.315], [2.204, 1.947, 20.096], [7.361, 7.249, 23.44], [1.176, 3.719, 19.788], [0.954, 10.424, 15.523], [8.509, 1.999, 23.868], [2.204, 5.482, 19.768], [8.835, 3.75, 22.055], [5.145, 7.284, 18.025], [9.975, 5.549, 16.447], [3.258, 5.495, 23.866], [0.861, 3.746, 21.862], [0.822, 8.998, 23.821], [0.82, 0.417, 19.737], [8.975, 2.32, 18.204], [8.51, 8.997, 23.868], [6.243, 3.706, 19.554], [6.11, 3.751, 21.856], [3.511, 1.757, 18.489], [5.808, 1.552, 16.478], [0.995, 7.18, 19.81], [7.361, 3.749, 23.442], [3.264, 9.002, 23.865], [6.068, 9.0, 23.81], [4.7, 9.001, 22.335], [8.606, 9.412, 16.344], [9.952, 9.0, 22.346], [3.264, 2.0, 23.864], [5.922, 10.36, 15.267], [3.58, 3.749, 22.047], [9.897, 0.337, 18.19], [0.878, 7.889, 16.215], [10.492, 9.06, 20.165], [3.585, 7.25, 22.055], [3.341, 4.911, 12.843], [4.7, 2.001, 22.335], [7.364, 0.248, 23.442], [0.82, 2.001, 23.823], [9.952, 2.0, 22.347], [2.114, 3.748, 23.445], [6.162, 0.202, 19.79], [7.786, 1.505, 16.75], [8.833, 7.252, 22.05], [6.064, 5.5, 23.812], [2.114, 7.249, 23.446], [6.111, 7.248, 21.854], [0.863, 7.252, 21.861], [4.912, 5.436, 19.94], [3.584, 0.252, 22.048], [7.427, 5.566, 19.927], [5.174, 0.368, 18.066], [2.119, 0.249, 23.447], [2.251, 0.043, 18.371], [6.318, 7.307, 19.635], [10.194, 5.518, 20.244], [10.146, 2.09, 20.121], [4.874, 1.968, 20.197], [0.816, 5.504, 23.814], [2.248, 3.301, 17.996], [8.506, 5.502, 23.865], [4.698, 5.499, 22.337], [3.553, 6.13, 18.342], [6.068, 2.002, 23.809], [3.508, 1.188, 16.283], [1.208, 5.746, 14.685], [1.13, 4.107, 16.397], [7.536, 9.202, 19.518], [8.837, 0.249, 22.056], [0.862, 0.248, 21.866], [6.112, 0.248, 21.855], [9.005, 8.905, 18.183], [9.948, 5.502, 22.341], [8.156, 4.244, 11.25], [7.687, 7.226, 17.919], [7.525, 8.754, 13.524], [2.496, 2.886, 12.0], [6.119, 7.939, 15.93], [6.88, 0.109, 13.577], [9.639, 0.607, 15.688], [3.356, 6.376, 14.551], [2.436, 7.793, 18.562], [10.239, 2.443, 16.363], [3.05, 1.582, 13.412], [5.079, 2.498, 14.862], [9.005, 2.21, 11.468], [3.615, 8.265, 15.669], [2.224, 9.297, 16.588], [5.081, 8.973, 20.275], [8.555, 1.008, 13.946], [10.147, 7.278, 18.395], [8.351, 6.615, 12.378], [7.718, 3.935, 18.074], [8.912, 5.578, 18.495], [7.411, 1.874, 19.565], [5.139, 3.048, 17.903]]}, "structure_after_r2SCAN": {"cell_angstrom": [10.5, 10.5, 29.0], "elements": "O O O O Si O Si O O O O O Si O O Si Si Si O Si Si O O O Si O Si O O Si O O O Si O O O O O Si Si O O Si O O O O O Si Si O O O O O O Si Si O Si O O O Si Si O O Si O O Si O O Hf Hf O O O O O O O O O Hf Hf O Hf O Hf Hf Hf Hf O O Hf O Hf O O O O O O O O Hf Hf O Hf Hf Hf O O O Hf O O O O O O Hf O Hf O O O O O O Hf Hf O O O Hf O O O O Hf Hf O O O Zr La Zr Zr Zr O O O O La O Zr O O O O O Zr O O", "tags": "10110000110111101011100100001110110111110001000101110100000011100101001011211212112221121211122221221211121222221122222121121111121221211112221211111111111111111111111", "positions_angstrom": [[3.049, 7.97, 10.214], [8.443, 6.073, 7.673], [5.989, 5.507, 12.24], [4.668, 9.727, 11.373], [9.724, 2.888, 8.154], [2.887, 0.908, 7.858], [4.263, 3.494, 6.826], [10.034, 6.24, 5.663], [0.488, 9.393, 10.015], [2.55, 1.871, 10.294], [4.219, 4.968, 6.16], [9.334, 7.709, 14.497], [3.567, 1.777, 9.069], [4.303, 5.731, 10.392], [2.136, 3.618, 14.979], [7.697, 0.242, 5.684], [3.294, 2.494, 14.854], [8.454, 5.959, 6.04], [6.576, 1.01, 11.599], [0.362, 5.064, 9.991], [4.536, 4.949, 11.794], [3.634, 6.554, 8.021], [2.22, 6.694, 5.857], [0.624, 4.039, 11.23], [1.938, 1.7, 6.772], [7.77, 4.581, 5.449], [6.352, 8.117, 5.943], [4.83, 7.526, 5.799], [9.91, 6.442, 10.034], [5.703, 0.148, 10.53], [7.266, 6.534, 10.006], [3.028, 2.708, 6.07], [8.853, 8.466, 8.759], [8.592, 6.692, 9.136], [8.655, 2.882, 6.967], [9.192, 1.912, 9.3], [3.753, 7.756, 12.858], [5.103, 6.466, 15.124], [4.357, 3.376, 11.453], [7.404, 5.791, 11.51], [7.491, 9.409, 8.327], [9.236, 10.458, 5.24], [0.541, 7.594, 7.758], [0.564, 9.939, 11.59], [6.641, 9.567, 5.211], [3.904, 3.24, 8.419], [10.012, 4.357, 8.789], [6.828, 9.764, 9.726], [6.643, 8.289, 7.526], [3.182, 6.491, 9.559], [8.752, 8.188, 13.092], [2.037, 9.499, 12.067], [7.672, 0.173, 7.318], [0.365, 0.998, 11.817], [0.144, 10.117, 7.525], [0.609, 8.67, 5.356], [5.844, 3.1, 6.655], [0.024, 8.908, 8.606], [0.727, 7.261, 6.157], [7.322, 1.73, 5.132], [0.03, 7.096, 15.381], [2.665, 5.884, 16.578], [1.803, 5.649, 9.581], [1.306, 0.767, 5.6], [0.179, 10.134, 5.895], [3.386, 8.711, 11.641], [0.671, 2.4, 7.573], [9.832, 9.09, 12.294], [3.73, 6.478, 6.424], [7.495, 7.1, 5.397], [4.958, 1.032, 9.43], [7.357, 3.101, 6.038], [10.16, 4.399, 18.226], [2.059, 2.402, 20.014], [7.224, 7.73, 23.333], [1.025, 4.166, 19.683], [0.848, 10.847, 15.508], [8.372, 2.48, 23.76], [2.049, 5.931, 19.622], [8.698, 4.231, 21.948], [4.994, 7.761, 17.948], [9.871, 5.975, 16.376], [3.121, 5.976, 23.758], [0.724, 4.227, 21.755], [0.685, 9.479, 23.713], [0.672, 0.88, 19.629], [8.81, 2.787, 18.096], [8.373, 9.478, 23.761], [6.089, 4.17, 19.44], [5.972, 4.232, 21.748], [3.362, 2.187, 18.407], [5.666, 2.017, 16.376], [0.856, 7.64, 19.696], [7.224, 4.23, 23.334], [3.127, 9.483, 23.757], [5.931, 9.481, 23.702], [4.563, 9.482, 22.227], [8.457, 9.859, 16.243], [9.815, 9.48, 22.238], [3.126, 2.48, 23.757], [5.784, 10.818, 15.162], [3.443, 4.23, 21.94], [9.752, 0.801, 18.072], [0.749, 8.314, 16.14], [10.353, 9.523, 20.049], [3.448, 7.73, 21.948], [3.314, 5.092, 12.872], [4.563, 2.482, 22.227], [7.227, 0.729, 23.334], [0.682, 2.481, 23.715], [9.815, 2.481, 22.24], [1.977, 4.228, 23.338], [6.039, 0.677, 19.692], [7.646, 1.965, 16.631], [8.696, 7.733, 21.942], [5.927, 5.981, 23.705], [1.977, 7.73, 23.338], [5.974, 7.728, 21.746], [0.726, 7.733, 21.754], [4.758, 5.901, 19.837], [3.447, 0.733, 21.941], [7.282, 6.048, 19.822], [5.062, 0.838, 17.972], [1.982, 0.73, 23.339], [2.117, 0.464, 18.309], [6.182, 7.796, 19.534], [10.053, 5.992, 20.141], [10.001, 2.557, 20.018], [4.735, 2.434, 20.1], [0.679, 5.984, 23.706], [2.07, 3.697, 17.893], [8.369, 5.983, 23.757], [4.56, 5.98, 22.229], [3.424, 6.565, 18.229], [5.931, 2.483, 23.701], [3.373, 1.597, 16.247], [1.105, 6.161, 14.602], [0.973, 4.501, 16.301], [7.399, 9.679, 19.408], [8.7, 0.73, 21.948], [0.725, 0.729, 21.758], [5.974, 0.729, 21.748], [8.87, 9.363, 18.078], [9.811, 5.983, 22.233], [8.195, 4.439, 11.319], [7.544, 7.7, 17.821], [7.393, 9.042, 13.451], [2.446, 2.967, 11.925], [5.978, 8.334, 15.851], [6.829, 0.415, 13.522], [9.54, 1.03, 15.628], [3.302, 6.602, 14.481], [2.297, 8.231, 18.432], [10.08, 2.895, 16.256], [2.93, 1.786, 13.44], [4.864, 2.99, 14.826], [9.026, 2.378, 11.455], [3.488, 8.616, 15.562], [2.138, 9.675, 16.518], [4.942, 9.454, 20.171], [8.509, 1.33, 13.837], [10.007, 7.734, 18.292], [8.25, 6.884, 12.337], [7.565, 4.403, 17.975], [8.767, 6.04, 18.397], [7.275, 2.348, 19.469], [4.983, 3.516, 17.815]]}, "run_times": ["melt and quench of 2 cells with the learned potential PET-MAD, 64 runs (167 atoms): 2,457 to 5,868 s each on 4 vCPUs (AMD EPYC, Intel Xeon).", "r²SCAN relaxation, 128 runs (167 atoms): 83 to 925 s each on 16 vCPUs (AMD EPYC, Intel Xeon).", "HSE06 single point, 4 runs (167 atoms): 431 to 597 s each on 16 vCPUs (AMD EPYC)."]}